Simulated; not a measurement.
{"formula": "Ag4CuCl8", "space_group": "C2/m", "property": "band gap", "method": {"name": "HSE06, without phonons or spin–orbit coupling", "program": "dft", "known_error": "In our tests HSE06 and r²SCAN disagreed on which magnets are half-metals, as on Co₂MnSi and Co₂FeSi, and we have no test of one spin's gap against measurement."}, "notes": ["HSE06 exaggerates a metal's splitting of the spins, and can make a half-metal of one that really has no such gap, or no moments.", "The calculation keeps the crystal's symmetry, so it could miss a gap that needs orbitals or charges to order, or atoms to pair.", "The remaining notes are on the crystal's structure and ground state.", "r²SCAN binds monovalent Cu in halides too weakly against divalent Cu and the metal, by 0.3 to 0.5 eV for each Cu atom in our tests against measurement. So it makes the real CuCl, CuBr and CuI unstable, and halides with less Cu too stable.", "Without a U, r²SCAN+rVV10 can turn an insulating oxide or halide with moments into a metal.", "r²SCAN+rVV10 can give a metal moments that are too large, or that the real one lacks, and can choose the wrong order."], "caution": "Some of these results are doubtful; see the notes after them.", "structure": {"cell": {"a": 13.671, "b": 7.259, "c": 7.11, "beta": 123.76}, "sites": [["Ag", "2a", 0, 0, 0], ["Ag", "2b", 0, 0.5, 0], ["Ag", "4e", 0.25, 0.25, 0], ["Cu", "2c", 0, 0, 0.5], ["Cl", "4i", 0.2529, 0, 0.2407], ["Cl", "4i", 0.2755, 0, 0.7746], ["Cl", "8j", -0.008, 0.2257, 0.7142]], "relaxed_in": "r²SCAN+rVV10", "starting_structure": "a calculated one from the Alexandria database"}, "values": {"band_gap_eV": 0.0, "gap_of_one_spin_eV": 1.41, "sizes_of_the_largest_moments_within_atomic_spheres_μB": {"Cu": 0.62, "Ag": 0.35, "Cl": 0.24}}, "ground_state": {"method": "r²SCAN+rVV10", "program": "dft", "energy_above_hull_meV_per_atom": 48, "band_gap_eV": 0.0, "magnetic_order": "ferrimagnetic", "kind_of_order_is_decided_in_this_method": false}, "notes_on_the_results": {"notes": ["It is a half-metal in HSE06: the majority spin has a gap of 1.41 eV, with the Fermi level about 0.2 eV above the gap's lower edge.", "In r²SCAN+rVV10 it isn't a half-metal.", "HSE06's run for the gap ends with other moments than the ground state's: the net moment per formula unit goes from 0.06 to 1.00 μB.", "The remaining notes are on the crystal's structure and ground state.", "The crystal's relaxation moved far from the starting structure.", "The magnetic order is undecided, since the lowest states are too close to rank with confidence."]}, "run_times": {"this_property": ["HSE06 single point with band energies, 2 runs (13 atoms, 48 k-points, bands at 8 k-points, spin-polarised): 90 s to 1.8 min each on 16 vCPUs (Intel Xeon).", "PBEsol+U single point, 2 runs (13 atoms, 2×2×2 k-mesh, spin-polarised): 8 to 11 s each on 4 vCPUs (Intel Xeon).", "PBEsol+U search for the lowest filling of the orbitals (13 atoms, 2×2×2 k-mesh, spin-polarised, light settings): 14 s on 4 vCPUs (Intel Xeon).", "Together these used 55 vCPU-minutes."]}}